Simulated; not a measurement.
{"formula": "Ba2SrGe", "space_group": "Cmcm", "property": "Bader charges", "method": {"name": "r²SCAN+rVV10, with Bader's analysis of the density", "program": "our DFT code", "known_error": "In our tests on over 100 crystals, our DFT code's and VASP's mean charges of an element differed by 0.01 e in the median, and by about 0.3 e at most, in perchlorates, where our DFT code's match a calculation with all the electrons."}, "notes": ["Sites are numbered by element in the order of the structure's list, and are given only where an element's atoms differ by 0.05 e or more.", "A Bader charge is not an oxidation state: in a salt it's usually smaller, and in an alloy it also counts how the atoms share the space.", "Our own script averages the atoms' charges, and gives any maximum of the density on a bond between two like atoms of a non-metal or metalloid to those atoms."], "caution": "Some of these results are doubtful; see the notes after them.", "structure": {"cell": {"a": 4.694, "b": 14.643, "c": 10.31}, "sites": [["Ba", "8f", 0, 0.1484, 0.0718], ["Sr", "4c", 0, 0.4137, 0.25], ["Ge", "4c", 0, 0.76, 0.25]], "relaxed_in": "r²SCAN+rVV10", "starting_structure": "a calculated one from the Alexandria database"}, "values": {"mean_charges_e": null}, "ground_state": {"method": "r²SCAN+rVV10", "program": "our DFT code", "energy_above_hull_meV_per_atom": 86, "magnetic_order": "ferromagnetic", "kind_of_order_is_decided_in_this_method": false}, "notes_on_the_results": {"notes": ["A run for this analysis departs from the ground state's: a moment differs by 0.81 μB. So one of the two isn't converged, or they are in different states. For that reason its figures, which follow, don't count as the crystal's values.", "Bader charges, in e, as each element's mean: Ba +0.88, Sr +0.63 and Ge −2.26.", "The density has maxima away from the nuclei, whose 0.13 electrons per formula unit belong to no atom.", "Where an element's atoms differ, their charges by site are: Sr +0.51 to +0.75.", "The atoms' regions have mean volumes, in Å³, of: Ba 39.4, Sr 43.3 and Ge 51.7.", "The remaining notes are on the crystal's structure and ground state.", "The magnetic order is undecided, since a rougher run with opposed spins, which are slight within the atomic spheres, ended near or below parallel spins and wasn't followed up. DFT often gives a metal weak moments that the real one lacks, so this one's may not be real."]}, "run_times": {"this_property": ["Our DFT code, r²SCAN+rVV10 single point with Bader charges, 2 runs (8 atoms, 288 k-points, spin-polarised): 4.8 to 7.0 min each on 16 vCPUs (AMD EPYC)."]}}